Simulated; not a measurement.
{"formula": "C14H14O3", "space_group": "P2_1", "property": "orbital make-up of the electronic states", "method": {"name": "r²SCAN+rVV10, with Löwdin's projections of the states", "program": "our DFT code", "known_error": "In our tests on 61 crystals, our DFT code and VASP agreed within 0.05 eV on a centre and 1 point on a share nine times in ten, but another choice of orbitals often changes a share by 10 to 60% of itself, and typically moves a centre by 0.1 eV, or by 0.3 for an early metal's d and 0.7 for a metal's p."}, "notes": ["Our DFT code projects the states on free atoms' orbitals, made orthogonal by Löwdin's method, and our own script averages over energy, so counts and shares are approximate.", "A shell's centre is the mean energy of the middle 80% of its filled states, over all its element's atoms, and its marks are the means around their 10% and 90% points. Its count includes its share of the bonds, so a formally empty shell has one too.", "What a shell has below the lowest energy that is counted, as in the 2s bands of N, O and F, is left out, so its count can be short.", "Energies are from the valence-band top, and states are counted down to −12 eV. A shell may have gaps between its marks, so its centre is a mean and needn't be a level. Weight in a distant band can pull a mark far out, and the centre too.", "The shares of the highest filled and the lowest empty state are means over any states that are degenerate with them. Those within 0.3 eV can differ, since a flatter band nearby can outweigh that state.", "The rest of the states lies in shells that aren't named, such as most elements' outer s, or in no orbital, as between the atoms.", "The remaining notes are on the crystal's structure and ground state.", "In a crystal of molecules, the gap in r²SCAN+rVV10 was typically 35 to 45% narrower than by G₀W₀ in our tests."], "values": {"filled_shells": {"C 2p": {"electrons_per_atom": 2.7, "centre_eV": -5.04, "lower_mark_eV": -9.2, "upper_mark_eV": -1.4}, "H 1s": {"electrons_per_atom": 0.6, "centre_eV": -5.61, "lower_mark_eV": -9.6, "upper_mark_eV": -3.1}, "O 2p": {"electrons_per_atom": 4.4, "centre_eV": -4.77, "lower_mark_eV": -8.6, "upper_mark_eV": -1.9}}, "shares_within_0.3_eV_of_the_valence_band_top_percent": {"C 2p": 83, "O 2p": 14, "H 1s": 2, "the rest": 1}, "shares_within_0.3_eV_of_the_conduction_band_bottom_percent": {"C 2p": 90, "O 2p": 5, "H 1s": 1, "the rest": 5}, "shares_of_the_highest_filled_state_percent": {"C 2p": 87, "O 2p": 11, "H 1s": 1, "the rest": 1}, "shares_of_the_lowest_empty_state_percent": {"C 2p": 91, "O 2p": 2, "H 1s": 1, "the rest": 5}}, "structure": {"cell": {"a": 7.599, "b": 5.612, "c": 13.204, "beta": 93.52}, "sites": [["C", "2a", 0.0244, 0, 0.4039], ["C", "2a", 0.1242, 0.7888, 0.3627], ["C", "2a", 0.1468, 0.5613, 0], ["C", "2a", 0.1487, 0.6726, 0.1805], ["C", "2a", 0.175, 0.6212, 0.902], ["C", "2a", 0.1865, 0.8339, 0.2573], ["C", "2a", 0.1959, 0.7178, 0.0807], ["C", "2a", 0.2599, 0.8377, 0.8797], ["C", "2a", 0.2821, 0.0426, 0.2363], ["C", "2a", 0.2849, 0.9336, 0.0584], ["C", "2a", 0.2861, 0.729, 0.4304], ["C", "2a", 0.3182, 0.9898, 0.9566], ["C", "2a", 0.3301, 0.0902, 0.1398], ["C", "2a", 0.3601, 0.0894, 0.7502], ["H", "2a", 0.0226, 0.4565, 0.522], ["H", "2a", 0.0407, 0.63, 0.3582], ["H", "2a", 0.089, 0.5447, 0.6474], ["H", "2a", 0.0774, 0.5097, 0.1954], ["H", "2a", 0.0815, 0.3956, 0.0167], ["H", "2a", 0.1099, 0.1555, 0.412], ["H", "2a", 0.1292, 0.5075, 0.8396], ["H", "2a", 0.292, 0.2459, 0.7777], ["H", "2a", 0.3157, 0.1685, 0.2968], ["H", "2a", 0.3534, 0.0888, 0.6676], ["H", "2a", 0.3852, 0.1553, 0.9415], ["H", "2a", 0.3994, 0.2534, 0.1239], ["H", "2a", 0.4381, 0.461, 0.4681], ["H", "2a", 0.4979, 0.094, 0.7795], ["O", "2a", 0.2758, 0.8753, 0.7791], ["O", "2a", 0.3264, 0.5004, 0.4282], ["O", "2a", 0.3718, 0.8801, 0.4785]], "relaxed_in": "r²SCAN+rVV10", "starting_structure": "a measured one from the Crystallography Open Database"}, "ground_state": {"method": "r²SCAN+rVV10", "program": "our DFT code", "energy_above_hull_meV_per_atom": 158, "magnetic_order": "none"}, "run_times": {"this_property": ["Our DFT code, r²SCAN+rVV10 single point with density of states (62 atoms, 60 k-points, 400-point k-mesh for the density of states): 4.5 min on 16 vCPUs (Intel Xeon)."]}}